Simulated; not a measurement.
{"formula": "CdZn3Te4", "space_group": "P-43m", "property": "vacancy", "of": {"defect": "Cd vacancy", "charge": 0}, "method": {"name": "r²SCAN+rVV10 supercell, relaxed in a fixed cell", "program": "dft", "known_error": "In 25 pure metals the vacancy's energy was 0.3 eV from the measured one on average and up to 1.1 eV off, and five vacancies other than O's in compounds with a gap were 0.2 to 1.1 eV too low; no alloy or metallic compound was checked, and of magnetic compounds only two oxides, whose O vacancies were 0.3 and 0.9 eV too high."}, "notes": ["It is in a supercell of 64 atoms that repeats every 12.4 Å.", "In the compound the chemical potential of Cd is at most its element's, and wherever it is lower, the vacancy costs less by as much.", "A hybrid might put the form with bonded anions lowest, since a functional without exact exchange favours holes that are spread out. HSE with 34.5% exact exchange and spin–orbit coupling puts the Te–Te pair of CdTe's Cd vacancy 0.52 eV under the tetrahedral form (Kavanagh et al., arXiv:2103.00984).", "This functional tends to spread holes that may really be localised, with a distortion and a deep level, and no starting structure was made to localise a single one.", "Only the neutral defect was calculated, though in a crystal with a gap a charged one may cost less.", "The values leave out spin–orbit coupling.", "The remaining notes are on the crystal's structure and ground state.", "The gap in r²SCAN+rVV10 is typically 20 to 30% too narrow, by our tests.", "With spin–orbit coupling a gap in r²SCAN+rVV10 is usually too narrow, so it needn't be nearer the real one than the gap without."], "caution": "Some of these results are doubtful; see the notes after them.", "values": {"formation_energy_with_its_atom_put_in_its_element_eV": 2.53, "the_same_with_no_atom_moved_eV": 3.02, "element_as": "hcp Cd (space group P6_3/mmc)", "change_of_net_moment_muB": 0.0}, "structure": {"cell": {"a": 6.192}, "sites": [["Cd", "1a", 0, 0, 0], ["Zn", "3c", 0, 0.5, 0.5], ["Te", "4e", 0.2598, 0.2598, 0.2598]], "relaxed_in": "r²SCAN+rVV10", "starting_structure": "an ordered model of a disordered alloy, made by putting other elements into a structure from the Materials Project or the Crystallography Open Database and relaxing it with the learned potential PET-OMat"}, "ground_state": {"method": "r²SCAN+rVV10", "program": "dft", "energy_above_hull_meV_per_atom": 11, "magnetic_order": "none"}, "notes_on_the_results": {"notes": ["The energy with no atom moved is rough, since it adds the gain by relaxing as found on the relaxation's coarser k-points.", "Relaxing moves the nearest atoms: 4 Te by 0.30 Å inwards.", "The crystal's gap in r²SCAN+rVV10 is 1.57 eV, and the vacancy leaves 2.0 holes in the valence band or near it. Electrons or holes crowd the band of so small a cell, and an estimate of that, 0.09 eV, has been taken off the energy.", "The final run's finer k-points raised the vacancy's energy by 0.09 eV, which is included. A learned potential (PET-OMat) gave DFT its first guess, and found no other low minimum by pushing the atoms around this vacancy. A further starting structure for DFT had a new bond between two of the vacancy's anions. That gave no clearly lower form. Also relaxed: the same site from a starting structure with bonded anions, 0.42 eV higher (its largest move is Te's 0.85 Å and its shortest new contact is Te–Te at 2.85 Å)."]}, "run_times": {"this_property": ["The learned potential PET-OMat, relaxations of a supercell with a vacancy (63 atoms, 1 defect position): 21 s on 16 vCPUs (Intel Xeon).", "r²SCAN+rVV10 relaxation in a fixed cell, 3 runs (4 k-points): from 23 s (63 atoms, 4 steps) to 52 s (63 atoms, 6 steps) on 16 vCPUs (AMD EPYC), summing to 1.7 min.", "r²SCAN+rVV10 single point, 5 runs (63 atoms): from 41 s to 57 s (both of those: 4 k-points, spin-polarised) on 16 vCPUs (AMD EPYC), summing to 4.0 min.", "r²SCAN+rVV10 single point, 2 runs: 13 s (8 atoms, 6×6×6 k-mesh) and 51 s (63 atoms, 4 k-points) on 4 vCPUs (AMD EPYC).", "Together these used 1.7 vCPU-hours.", "Its runs, timed or not, include those on the perfect crystal, but not any shared ones behind its element's energy."]}}